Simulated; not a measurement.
{"formula": "ScMn2Sn2", "space_group": "I4/mmm", "property": "Mössbauer parameters", "of": {"nucleus": "119Sn"}, "method": {"name": "r²SCAN", "program": "dft", "known_error": "In our tests its isomer shifts missed 27 measured ones by 0.12 mm/s on average, and its splittings were typically a quarter off, and too large for tin(II)."}, "notes": ["The parameters are for atoms at rest. Velocities are for the γ ray of 23.87 keV. The splitting has the sign of eQVzz, for the excited level's tabulated quadrupole moment Q of −132 mb (Stone, IAEA, INDC(NDS)-0833, 2021).", "The hyperfine field rests on the calculated magnetic order, leaves out its orbital and dipolar parts, and isn't given as a value. At Sb in Pd₂MnSb it was 15% too large (Phys. Rev. C 13, OSTI 7362589).", "The isomer shift is against CaSnO₃ or SnO₂, from the density at the nucleus by a straight line that is fitted to the measured shifts of 27 sites. How well it ranks similar crystals hasn't been tested.", "Spin–orbit coupling is left out, which can move the gradients at and beside Sn. In our tests it moved some heavy elements' by next to nothing, and Bi's in Bi₂Se₃ by over half.", "The gradients are those of the magnetic state, whose order, uneven filling of the orbitals or slight distortion can give a site a gradient or an asymmetry that the structure's symmetry forbids.", "The remaining notes are on the crystal's structure and ground state.", "r²SCAN can give a metal moments that are too large, or that the real one lacks, and can choose the wrong order.", "r²SCAN's large moments on Mn made several metals' volumes over 5% too large in our tests."], "values": {"sites": {"Sn": {"isomer_shift_mm_per_s": 1.67, "quadrupole_splitting_mm_per_s": -0.67, "Vzz_1e21_V_per_m2": 8.05, "asymmetry": 0, "Vzz_axis": "along c (towards a neighbouring Sn)", "contact_hyperfine_field_T": null}}}, "structure": {"cell": {"a": 4.157, "c": 12.336}, "sites": [["Sc", "2a", 0, 0, 0], ["Mn", "4d", 0, 0.5, 0.25], ["Sn", "4e", 0, 0, 0.3897]], "relaxed_in": "r²SCAN", "starting_structure": "a guess, made by putting other elements into a known structure and scaling its cell"}, "ground_state": {"method": "r²SCAN", "program": "dft", "energy_above_hull_meV_per_atom": 163, "magnetic_order": "ferromagnetic"}, "notes_on_the_results": {"notes": ["At Sn the calculation gives a contact hyperfine field of −30.9 T, counted as positive along the crystal's net spin moment.", "By Löwdin's projections, Sn's valence shell holds 1.44 s and 3.50 p electrons, of which the p orbital along the axis of Vzz holds 1.04 electrons, and the two across it 1.23 each on average. These counts move charge from anions to cations, so they compare only between sites with like neighbours, and to about 0.03 electron. In our tests an imbalance of under 0.2 electron followed the gradient poorly. In a few test crystals an s electron was worth about +3.6 mm/s of shift, and a p electron −0.4."]}, "run_times": {"this_property": ["r²SCAN single point with electric field gradients (5 atoms, 4,000 k-points, spin-polarised): 50 s on 16 vCPUs (AMD EPYC).", "r²SCAN single point with electric field gradients (5 atoms, 1,728 k-points, spin-polarised): 85 s on 4 vCPUs (AMD EPYC).", "r²SCAN single point (5 atoms, 1,152 k-points, spin-polarised): 63 s on 4 vCPUs (AMD EPYC).", "Together these used 23 vCPU-minutes."]}}